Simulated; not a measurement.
{"material": "amorphous Be₀.₉Er₀.₁O₁.₀₅ on Ge", "family": "amorphous insulators on silicon, germanium and other cubic channels", "design": {"channel": "Ge", "host": "Be", "guest": "Er", "share": 0.1, "nitrogen": 0}, "what": "band alignment of amorphous Be₀.₉Er₀.₁O₁.₀₅ and Ge(001), as the mean of 10 stacks", "method": "A stack is periodic, with two abrupt interfaces on Ge(001), and has no native oxide, interlayer, hydrogen or fixed charge. The insulator has just enough extra anions to take the electrons of the faces' cut bonds. The insulator was melted and quenched between the faces by the learned potential PET-MAD, with every mass set to 25 u, under restraints that keep the channel whole, its back bonds free of anions, the anions apart and the film unpolarised. Then r²SCAN relaxed it for up to about eight steps at one k-point, with the channel's inner planes held, and lined up the two sides by the potentials at their atoms. The insulator's edges are medians over 6 cells of the glass alone, which PET-MAD quenched and r²SCAN relaxed. They are from PBE0 with 1/ε∞ of exact exchange, in one snapshot of PET-MAD's zero-point and 300 K vibrations. The channel's edges are HSE06's at r²SCAN's lattice, with the valence edge raised as spin–orbit coupling raises r²SCAN's. The code is our DFT code, but for the channel's lattice and spin–orbit shift and the glass's ε∞, which are VASP's. The optical permittivity is from r²SCAN in VASP.", "check_against_measurements": {"summary": "This method failed its check, against internal photoemission from one group on 12 channels and photoemission from seven groups on silicon. Between channels, a change in the insulator's conduction edge over the channel's valence edge was 0.68 eV off (root mean square), where 0.5 was allowed and predicting no change gives 0.70. A change of insulator was 0.69 eV off for electrons, against 0.64, and 0.87 for holes, against 0.92. Without silica, both were about twice as far off as predicting no change. Against internal photoemission, the conduction edges of insulators other than silica lay 0.5 eV too low on silicon, on average, and 0.5 eV too high on germanium. Barriers for holes were 0.7 eV too high on average, and Al₂O₃'s and HfO₂'s on silicon 0.9 to 2.3 eV too high. Nine of the alloy channels weren't compared, SiGe among them. The channel's gap, which the barrier for electrons subtracts, is unchecked, as are the density, the permittivity and the bonds.", "properties": {}}, "known_limit": "Where our DFT code holds a lanthanide's 4f shell in the core, it uses pslibrary's PAW files with an added f projector. That projector was set by agreement with VASP, so a repeat in VASP isn't wholly independent.", "caveats": ["The potential feels no long-range field, and it sets where the ions near the interface end up, and so the interface's dipole. Melting eight pairs again in r²SCAN moved their mean barriers by up to 0.7 eV, and the standard errors leave that out.", "A stack has a gap if r²SCAN gives it over 0.3 eV at its one k-point. The others are averaged in, and the mean is unsound if they are the majority.", "The learned potential treated Er as Y. DFT has Er with its 4f shell in the core, so the edges leave out any 4f levels.", "By our own rule, a cell is partly crystallised if its cations' strongest Bragg peak is over half a perfect crystal's. Glassy ones have 0.15 to 0.4 of it, and some lie between.", "The hybrid's gaps of these glasses can miss those of real films by about 2 eV either way. Silica's is 9.9 eV against a measured 8.9 (Afanas'ev and Stesmans, 2000)."], "percent_of_stacks_with_a_gap": 90.0, "channel_gap_ev": 0.618, "values": {"electron_barrier_ev": 3.833, "hole_barrier_ev": 3.253, "insulator_gap_ev": 7.703, "density_g_cm3": 3.531, "optical_permittivity": 2.819}, "standard_errors_of_sampling": {"electron_barrier_ev": 0.138, "hole_barrier_ev": 0.088, "insulator_gap_ev": 0.118, "density_g_cm3": 0.037, "optical_permittivity": 0.019}, "standard_deviation_between_stacks_ev": 0.262, "with_the_glass_edges_from": {"r2scan": {"electron_barrier_ev": 3.146, "hole_barrier_ev": 1.523}, "hse06": {"electron_barrier_ev": 3.424, "hole_barrier_ev": 2.367}, "dielectric_dependent_pbe0_at_rest": {"electron_barrier_ev": 4.076, "hole_barrier_ev": 3.483}}, "partly_crystallised_but_counted_with_the_rest": {"stacks": "0 of 10", "cells_of_the_glass": "0 of 6"}, "definitions": "The barrier for holes is the channel's valence edge less the insulator's, and that for electrons is the insulator's conduction edge less the channel's. By our own rule, the glass's valence edge passes over one filled level for every 20 anions, which in oxides usually puts it 0.2 to 0.7 eV under the highest, and with nitrogen can put it further. Its conduction edge passes over up to as many empty levels that are spread over fewer than ten atoms.", "run_times": ["r²SCAN and HSE06 on the channel's crystal in our DFT code (8 atoms): 44 s on 16 vCPUs (Intel Xeon).", "melt, quench and vibrations of the glass with PET-MAD, 6 runs (133 atoms): 4,150 to 4,262 s each on 4 vCPUs (AMD EPYC).", "r²SCAN relaxation of the glass in our DFT code, 6 runs (133 atoms): 213 to 544 s each on 16 vCPUs (AMD EPYC, Intel Xeon).", "levels of the glass in our DFT code, once with HSE06 and twice with dielectric-dependent PBE0, 6 runs (133 atoms): 151 to 273 s each on 16 vCPUs (AMD EPYC, Intel Xeon).", "melt and quench of the insulator on the channel with PET-MAD, 10 runs (278 atoms): 735 to 3,117 s each on 16 vCPUs (AMD EPYC, Intel Xeon).", "r²SCAN relaxation of the stack in our DFT code, 10 runs (278 atoms): 236 to 1,411 s each on 16 vCPUs (AMD EPYC, Intel Xeon)."]}